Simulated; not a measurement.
{"material": "amorphous Zn₅₅Sn₃₀Ga₁₅ oxide", "family": "amorphous oxide semiconductors", "design": {"base": "Zn", "second": "Sn", "second_percent": 30, "third": "Ga", "third_percent": 15, "fourth": null, "fourth_percent": 0}, "nominal_atomic_percent": {"Ga": 6.32, "O": 57.89, "Sn": 12.63, "Zn": 23.16}, "method": "One cell of this glass, which learned potentials quenched from the melt and DFT then relaxed. One cell's values scatter about the glass's. Springs kept the hot anions from pairing. So fast a quench leaves more disorder than a real glass has, and the composition may really crystallise or unmix. VASP then calculated the cells in r²SCAN+rVV10 at one k-point, without spin. A cell counts as relaxed if no force is over 0.15 eV/Å. A learned potential proposes how the ions follow a strain or a field, and directions in which it slides are pinned. That can leave one cell's modulus a fifth too high. The moduli are Voigt's averages, an upper bound. Neighbours are counted within 1.32 times the cation's usual distance to its three nearest anions, and their means are over the cations. The mean bond length averages each kind of bond's median. The formation energy is from the elements' crystals and molecules, whose runs had their own cutoff and k-meshes, with no correction. The electrons' responses are plain r²SCAN's. ε∞ is from our DFT code, by perturbation theory on a 3×3×3 mesh, with the cells as VASP had relaxed them. The ions' part of κ is VASP's, with Born charges from a finite field at one k-point. The spectrum is VASP's, of independent electrons on a 3×3×3 mesh, with the empty bands raised by HSE06's shift. Tauc's line is fitted where α is 30,000 to 200,000 per cm, and no gap is given where it ends well below the cells' lowest transitions. The index is at 633 nm, from our DFT code's ε∞, with that spectrum's dispersion.", "check_against_measurements": {"summary": "Against measurements on dense films and bulk glasses of oxides and oxynitrides, this method's mean error, and its root-mean-square error in a change, were: density 1% low and 5% (45 cases); Young's modulus 18% low and 21% (29 cases); index 1% high and 3% (34 cases); dielectric constant κ 3% low and 37% (76 cases); Tauc gap 13% low and 23% (31 cases, and 1 with no value). Over amorphous materials of all sorts, they were 1% high and 2% for 50 bond lengths, and 1% high and 13% for 53 coordination numbers. No formation energy or thermal conductivity was compared. Those cases had ε∞ from VASP's finite field at one k-point, so the index and κ with our DFT code's ε∞ haven't been compared with measurements.", "properties": {"density": {"bar": "met", "least_change_taken_as_resolved": "12%"}, "Young's modulus": {"bar": "missed, with an error in a change of 21% (23% among films), against a bar of 11% and 64% for predicting no change", "least_change_taken_as_resolved": "26%"}, "refractive index": {"bar": "missed, with an error in a change of 4.1% among films, against a bar of 3.5% and 19% for predicting no change", "least_change_taken_as_resolved": "7%"}, "dielectric constant κ": {"bar": "missed, with an error in a change of 37% (45% among films), against a bar of 15% and 90% for predicting no change", "least_change_taken_as_resolved": "57%"}, "mean bond length": {"bar": "missed, with an error in a change of 2.7% among films, against a bar of 2% and 22% for predicting no change", "least_change_taken_as_resolved": "4%"}, "mean coordination number": {"bar": "missed, with an error in a change of 13% (15% among films), against a bar of 10% and 69% for predicting no change", "least_change_taken_as_resolved": "17%"}}}, "atoms_in_the_cell": {"Ga": 6, "O": 55, "Sn": 12, "Zn": 22}, "density_g_per_cm3": 6.06, "youngs_modulus_gpa": 103.383, "mean_coordination": 4.8, "mean_bond_length_angstrom": 2.009, "formation_energy_ev_per_atom": -1.703, "static_dielectric_constant": 14.09, "refractive_index": 2.11, "bulk_modulus_gpa": 106.242, "shear_modulus_gpa": 38.639, "electronic_dielectric_constant": 4.231, "hse06_gap_between_levels_at_gamma_ev": 2.274, "failures": [], "structure_from_the_learned_potential": {"cubic_cell_side_angstrom": 10.486, "positions_angstrom": {"Ga": [[0.577, 8.079, 5.95], [5.432, 4.046, 6.128], [4.625, 7.358, 9.059], [7.338, 7.824, 7.507], [4.329, 5.274, 0.977], [3.265, 3.993, 3.635]], "O": [[10.233, 9.441, 6.822], [1.915, 8.531, 9.562], [5.266, 3.419, 7.885], [8.309, 6.852, 6.307], [3.462, 6.365, 7.961], [2.306, 5.04, 4.955], [10.056, 0.873, 8.584], [9.313, 2.128, 3.107], [2.047, 1.082, 0.259], [7.304, 4.612, 3.423], [8.571, 4.691, 0.666], [1.444, 1.567, 5.774], [7.325, 7.227, 3.39], [4.399, 2.197, 2.36], [5.95, 4.491, 0.538], [7.213, 3.644, 6.145], [5.159, 5.75, 5.733], [10.236, 5.08, 2.73], [9.648, 7.414, 1.617], [9.53, 6.776, 9.228], [3.616, 3.787, 0.028], [6.915, 1.706, 4.077], [7.072, 1.679, 0.914], [7.304, 9.245, 6.176], [6.096, 9.872, 3.158], [0.237, 2.987, 0.231], [1.882, 7.941, 2.395], [8.039, 9.111, 8.714], [0.967, 0.201, 3.011], [7.512, 9.652, 0.879], [10.346, 7.653, 4.324], [0.613, 6.493, 6.861], [3.425, 0.206, 4.052], [4.23, 5.287, 2.789], [4.798, 1.18, 9.79], [9.189, 1.57, 5.97], [8.992, 9.833, 3.52], [4.925, 9.158, 9.188], [7.214, 7.037, 0.724], [4.783, 0.383, 6.235], [4.583, 7.899, 4.392], [3.659, 9.92, 1.434], [4.176, 3.088, 5.067], [1.94, 2.889, 2.906], [4.017, 6.908, 0.287], [8.19, 4.595, 8.551], [6.255, 6.75, 8.48], [1.411, 5.634, 10.159], [2.348, 8.589, 5.925], [2.532, 3.052, 7.957], [9.779, 4.321, 5.342], [10.189, 9.706, 0.579], [7.093, 1.138, 8.209], [2.548, 0.181, 8.061], [0.102, 4.076, 8.057]], "Sn": [[0.127, 8.912, 2.551], [7.638, 0.584, 2.541], [8.238, 3.193, 4.515], [2.665, 1.049, 2.297], [8.794, 8.253, 10.46], [2.804, 0.075, 6.034], [9.366, 5.34, 7.017], [3.309, 10.104, 9.923], [8.415, 5.855, 2.267], [10.071, 4.811, 9.912], [8.571, 0.115, 7.256], [5.334, 2.604, 0.653]], "Zn": [[0.557, 5.607, 4.331], [7.319, 3.023, 8.024], [7.108, 5.553, 9.88], [0.802, 9.751, 8.47], [2.319, 3.44, 6.116], [1.994, 7.197, 0.673], [2.023, 2.858, 9.829], [10.421, 1.046, 0.047], [4.997, 1.444, 7.825], [6.563, 10.479, 9.854], [1.582, 6.731, 8.524], [5.789, 6.113, 3.967], [3.721, 4.485, 8.531], [10.39, 1.021, 4.444], [6.44, 8.362, 1.99], [8.375, 8.21, 4.691], [3.53, 6.796, 5.776], [3.536, 8.741, 3.05], [5.034, 1.449, 4.221], [0.129, 3.305, 2.185], [5.668, 9.399, 5.032], [0.284, 2.247, 7.33]]}}, "structure_relaxed_by_dft": {"cubic_cell_side_angstrom": 10.447, "positions_angstrom": {"Ga": [[0.547, 8.033, 5.912], [5.489, 4.122, 6.169], [4.615, 7.339, 9.024], [7.303, 7.718, 7.426], [4.325, 5.279, 1.015], [3.281, 3.96, 3.657]], "O": [[10.188, 9.41, 6.78], [1.896, 8.5, 9.534], [5.342, 3.539, 7.949], [8.294, 6.762, 6.232], [3.42, 6.373, 7.929], [2.318, 5.04, 4.97], [9.988, 0.847, 8.551], [9.279, 2.082, 3.053], [2.03, 1.075, 0.296], [7.285, 4.576, 3.411], [8.543, 4.653, 0.636], [1.442, 1.592, 5.773], [7.28, 7.194, 3.333], [4.383, 2.236, 2.415], [5.945, 4.487, 0.585], [7.279, 3.684, 6.151], [5.215, 5.825, 5.764], [10.211, 5.07, 2.674], [9.596, 7.379, 1.583], [9.553, 6.758, 9.183], [3.595, 3.795, 0.074], [6.887, 1.678, 4.078], [7.055, 1.711, 0.933], [7.254, 9.167, 6.113], [6.064, 9.821, 3.129], [0.234, 2.97, 0.199], [1.871, 7.889, 2.368], [8.003, 9.004, 8.63], [0.999, 0.156, 3.036], [7.457, 9.634, 0.818], [10.303, 7.61, 4.272], [0.596, 6.434, 6.798], [3.433, 0.21, 4.059], [4.213, 5.3, 2.826], [4.743, 1.21, 9.773], [9.133, 1.529, 5.916], [8.952, 9.784, 3.483], [4.906, 9.135, 9.147], [7.168, 6.998, 0.673], [4.729, 0.484, 6.286], [4.543, 7.882, 4.387], [3.679, 9.884, 1.442], [4.211, 3.144, 5.129], [1.922, 2.871, 2.939], [4.013, 6.908, 0.302], [8.258, 4.524, 8.513], [6.219, 6.663, 8.432], [1.436, 5.57, 10.086], [2.324, 8.545, 5.929], [2.751, 2.967, 7.959], [9.813, 4.227, 5.251], [10.145, 9.671, 0.57], [7.088, 1.102, 8.185], [2.523, 0.198, 8.052], [0.222, 4.013, 7.957]], "Sn": [[0.122, 8.865, 2.521], [7.598, 0.569, 2.515], [8.217, 3.145, 4.478], [2.676, 1.044, 2.315], [8.739, 8.223, 10.393], [2.78, 0.064, 6.015], [9.348, 5.229, 6.909], [3.289, 10.063, 9.906], [8.371, 5.818, 2.23], [10.042, 4.778, 9.83], [8.497, 0.074, 7.214], [5.315, 2.602, 0.69]], "Zn": [[0.597, 5.595, 4.262], [7.295, 2.955, 8.024], [7.085, 5.478, 9.814], [0.774, 9.716, 8.456], [2.279, 3.474, 6.166], [1.973, 7.132, 0.657], [2.027, 2.843, 9.8], [10.338, 1.05, 0.042], [4.487, 1.715, 7.844], [6.49, 0.005, 9.741], [1.521, 6.731, 8.476], [5.751, 6.128, 3.952], [3.746, 4.554, 8.581], [10.373, 1.014, 4.414], [6.382, 8.332, 1.924], [8.327, 8.169, 4.636], [3.507, 6.767, 5.768], [3.526, 8.685, 3.017], [5.019, 1.477, 4.342], [0.14, 3.285, 2.162], [5.625, 9.384, 5.004], [0.179, 2.187, 7.247]]}}, "run_times": ["r²SCAN response to a field in our DFT code, 4 runs (95 to 100 atoms): 27 to 41 s each on one H100."]}